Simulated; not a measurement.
{"material": "amorphous SiO₂/largely crystalline HfO₂ with an oxide layer of 75% Lu and 25% Ti", "family": "dipole layers between amorphous silica and largely crystalline hafnia", "design": {"dopant": "Lu", "codopant": "Ti", "share": 25}, "added_cations_1e14_per_cm2": {"Lu": 5.44, "Ti": 1.81}, "method": "Learned potentials made this structure. NEP89 quenched the two films, and PET-MAD relaxed them, and then, with every mass set to 25 u, melted the middle of the stack at 5000 K, held it at 3200 K for 4.5 ps, cooled it to 1400 K in 9 ps and then to 100 K, and relaxed it. r²SCAN at 500 eV (PAW, Γ point, dipole correction) then relaxed it for up to 12 steps, towards 0.12 eV/Å. Atoms tagged 0 stayed where the potentials put them, and those tagged 2 moved as one body. The undoped stacks' and crystalline oxides' values were calculated beforehand in the DFT code, with the same PAW files. A threshold shift is the vacuum step of a blank, which is the same stack with a layer of HfO₂, less this stack's.", "check_against_measurements": "This method missed its check: for six elements, differences between mean shifts were 0.32 V off, where 0.25 was allowed and predicting no change gives 0.44. That supports a large change's direction, and not its size. The other quantities are unchecked. No measured shift was compared for Lu. Measured with Ti alone, in other stacks: about +0.25 V for 1 nm of its oxide (Maeng et al., Applied Physics Letters 96, 082905, 2010).", "limits": "There is no silicon channel, gate metal or fixed charge, and the layer was put at the interface by hand. The potentials have no explicit long-range electrostatics. PET-MAD's energies favour large dipoles more than r²SCAN's do, so it probably exaggerates differences between layers. The slab's free faces can set its gap. The melt's height is fixed by an assumed volume for each oxide, which the added thickness mostly repeats.", "note": "This is one small glass. Its step scatters from glass to glass by 0.6 to 1.2 V, depending on the layer, so only the mean of many is a prediction. A state's shares are as the DFT code divides it among the atoms, and another division would give other shares.", "zero_of_the_shifts": "The blank only adds HfO₂ to HfO₂, which should shift nothing, yet its vacuum step lies 0.26 ± 0.05 V from that of the stack with no layer, for an unknown cause. So the zero of these shifts is unsure by about that much, and those from the blank were mostly more negative than the measured ones. This layer's mean shift is negative from the blank and positive from the stack with no layer, so the calculation doesn't show which way it moves a threshold.", "threshold_shift_of_all_cells_V": {"mean": -0.221, "standard_error": 0.071, "cells": 128, "mean_from_the_stack_with_no_layer": 0.044}, "r2SCAN": {"vacuum_step_hafnia_less_silica_eV": -0.684, "slab_gap_eV": 3.33, "highest_filled_state_shares": {"Si": 0.0, "O": 0.95, "Hf": 0.05, "Lu": 0.0, "Ti": 0.0}, "lowest_empty_state_shares": {"Si": 0.01, "O": 0.19, "Hf": 0.01, "Lu": 0.01, "Ti": 0.77}, "threshold_shift_V": -1.249, "largest_force_left_eV_per_angstrom": 0.073, "dopants": {"Lu": {"effective_coordination_number": 4.95, "oxygen_bond_angstrom": 2.191, "share_of_its_oxygens_on_Si": 0.33, "share_of_its_oxygens_on_Hf": 0.59}, "Ti": {"effective_coordination_number": 4.05, "oxygen_bond_angstrom": 1.857, "share_of_its_oxygens_on_Si": 0.22, "share_of_its_oxygens_on_Hf": 0.44}}, "Si_O_Si_bridges": 42, "oxygens_on_one_Si": 11, "O_O_bonds": 0}, "structure_from_the_learned_potentials": {"cell_angstrom": [10.5, 10.5, 29.0], "elements": "Si O O O O Si Si O O O Si O Si O O Si Si O Si Si O O O O O O O Si O O Si O O O O O O O Si O Si Si O O Si O Si O O O O Si O O O O Si O O O Si O O Si O O Si O O Si Si Si O Hf Hf O O O O O O O O Hf O Hf O O O O O Hf O Hf O Hf O O O O O Hf Hf O O Hf Hf O O O O O Hf Hf O O O O Hf Hf O O O O Hf Hf O O O O Hf Hf O O Hf Hf O Hf Hf O O O Hf O Lu O Lu O O O O O Ti O O O O Lu Ti Lu Lu O Lu O O", "tags": "000001011011011100101010101100101100001101100101011011011110000110100100221222121111112221212121122121112212111222111122122112111222222112212211111111111111111111111", "positions_angstrom": [[2.89, 8.423, 5.829], [7.888, 6.806, 6.177], [8.286, 2.009, 7.155], [9.665, 8.575, 5.681], [4.387, 8.602, 5.254], [7.724, 4.931, 12.13], [6.776, 9.222, 8.71], [2.829, 1.861, 10.532], [1.85, 6.979, 12.054], [8.072, 8.752, 7.846], [10.423, 10.438, 12.949], [0.233, 6.003, 10.288], [1.938, 3.24, 6.896], [7.075, 10.443, 9.68], [4.461, 0.709, 13.281], [9.152, 5.908, 9.932], [1.843, 8.073, 8.37], [3.144, 2.26, 6.416], [1.128, 5.608, 11.549], [1.388, 6.0, 6.371], [5.977, 2.116, 10.61], [4.971, 0.527, 5.664], [3.717, 8.886, 11.935], [1.742, 9.541, 5.472], [8.436, 7.245, 10.528], [8.966, 5.626, 8.365], [0.267, 0.287, 11.271], [9.901, 5.411, 13.928], [0.643, 9.047, 7.829], [0.4, 2.81, 6.592], [10.125, 1.465, 10.29], [2.182, 4.626, 6.133], [4.032, 6.394, 10.804], [8.608, 4.653, 10.792], [7.006, 9.18, 5.419], [5.868, 2.868, 6.108], [1.496, 6.551, 7.902], [10.315, 5.756, 6.073], [3.078, 7.652, 11.16], [6.198, 8.013, 9.668], [8.16, 8.385, 6.252], [7.15, 0.992, 10.902], [7.516, 3.568, 12.92], [10.125, 0.452, 6.201], [8.85, 5.644, 6.742], [0.418, 2.862, 10.554], [0.329, 9.528, 6.291], [2.265, 8.264, 9.892], [4.987, 1.571, 8.167], [8.595, 1.668, 10.7], [4.42, 3.976, 9.685], [9.874, 1.693, 7.173], [9.491, 9.231, 13.377], [6.485, 8.364, 12.27], [2.157, 7.042, 5.394], [6.503, 5.87, 11.543], [6.863, 7.413, 11.032], [2.299, 4.532, 10.932], [6.812, 0.542, 12.39], [5.635, 9.435, 7.584], [4.702, 1.822, 6.575], [6.578, 3.609, 8.47], [3.113, 8.473, 7.446], [4.059, 4.783, 11.054], [8.544, 5.92, 13.183], [1.97, 3.516, 8.481], [1.936, 3.067, 10.031], [10.328, 1.296, 8.658], [8.047, 4.34, 6.278], [5.427, 2.774, 9.234], [7.188, 3.207, 7.0], [5.518, 9.542, 5.97], [3.482, 2.194, 21.919], [10.481, 0.724, 23.312], [6.67, 7.269, 19.685], [6.977, 2.194, 21.923], [5.226, 4.681, 23.689], [5.232, 7.123, 23.74], [8.887, 3.596, 20.074], [5.233, 9.931, 23.685], [0.026, 3.485, 17.964], [5.827, 0.032, 17.044], [8.512, 8.088, 20.045], [3.08, 10.173, 19.326], [6.726, 8.443, 18.094], [0.193, 4.597, 19.598], [10.478, 4.722, 21.732], [10.476, 7.445, 21.926], [10.487, 9.973, 21.728], [5.351, 8.744, 20.155], [1.734, 9.928, 23.683], [8.84, 2.342, 14.814], [3.479, 4.723, 21.733], [3.679, 4.41, 19.477], [10.479, 2.197, 21.926], [7.099, 3.617, 19.228], [1.715, 8.44, 19.443], [3.48, 7.443, 21.929], [8.727, 4.682, 23.687], [10.189, 6.279, 18.645], [6.984, 7.441, 21.92], [6.273, 5.314, 16.677], [3.027, 7.199, 18.181], [2.072, 5.396, 18.489], [1.734, 1.87, 23.735], [3.482, 0.724, 23.31], [5.572, 8.61, 16.313], [8.726, 7.126, 23.746], [4.663, 0.784, 19.376], [9.644, 4.241, 15.013], [10.465, 6.664, 14.763], [3.486, 9.968, 21.728], [6.98, 5.975, 23.316], [8.728, 3.312, 22.214], [6.959, 5.606, 18.638], [4.409, 6.291, 19.43], [7.403, 3.679, 17.074], [7.089, 1.699, 18.65], [6.978, 0.726, 23.314], [8.729, 8.561, 22.211], [9.6, 10.422, 18.879], [1.727, 4.678, 23.688], [8.734, 9.934, 23.679], [1.856, 3.511, 20.132], [6.332, 10.365, 19.009], [1.729, 8.559, 22.211], [4.791, 3.922, 17.789], [9.717, 1.346, 16.225], [6.789, 9.401, 14.788], [5.227, 1.875, 23.742], [5.229, 3.314, 22.214], [5.232, 8.56, 22.212], [1.723, 7.12, 23.741], [6.98, 9.971, 21.731], [10.475, 5.974, 23.317], [10.062, 8.437, 18.754], [1.822, 0.802, 18.372], [1.73, 3.312, 22.212], [3.477, 5.973, 23.319], [3.826, 9.035, 17.822], [8.728, 1.874, 23.741], [6.981, 4.719, 21.732], [10.481, 1.431, 18.005], [4.552, 6.565, 16.697], [2.299, 8.007, 14.435], [3.306, 6.234, 14.03], [5.682, 2.546, 13.287], [4.318, 8.84, 14.687], [5.23, 4.179, 15.216], [2.171, 4.325, 15.779], [1.459, 10.046, 13.435], [7.005, 6.97, 15.82], [5.663, 9.619, 13.385], [2.019, 7.149, 16.405], [9.858, 1.381, 13.442], [5.334, 3.448, 20.185], [6.918, 1.901, 14.964], [8.711, 8.182, 15.042], [3.614, 5.237, 15.414], [0.61, 5.427, 16.671], [2.846, 0.335, 12.03], [0.424, 4.886, 12.776], [5.85, 2.172, 16.78], [4.491, 4.05, 12.36], [9.682, 8.428, 16.872]]}, "structure_after_r2SCAN": {"cell_angstrom": [10.5, 10.5, 29.0], "elements": "Si O O O O Si Si O O O Si O Si O O Si Si O Si Si O O O O O O O Si O O Si O O O O O O O Si O Si Si O O Si O Si O O O O Si O O O O Si O O O Si O O Si O O Si O O Si Si Si O Hf Hf O O O O O O O O Hf O Hf O O O O O Hf O Hf O Hf O O O O O Hf Hf O O Hf Hf O O O O O Hf Hf O O O O Hf Hf O O O O Hf Hf O O O O Hf Hf O O Hf Hf O Hf Hf O O O Hf O Lu O Lu O O O O O Ti O O O O Lu Ti Lu Lu O Lu O O", "tags": "000001011011011100101010101100101100001101100101011011011110000110100100221222121111112221212121122121112212111222111122122112111222222112212211111111111111111111111", "positions_angstrom": [[2.89, 8.423, 5.829], [7.888, 6.806, 6.177], [8.286, 2.009, 7.155], [9.665, 8.575, 5.681], [4.387, 8.602, 5.254], [7.711, 4.915, 12.079], [6.776, 9.222, 8.71], [2.856, 1.905, 10.496], [1.793, 6.953, 12.027], [8.072, 8.752, 7.846], [10.46, 10.512, 12.942], [0.214, 6.002, 10.25], [1.938, 3.24, 6.896], [7.075, 10.447, 9.669], [4.534, 0.762, 13.176], [9.134, 5.916, 9.922], [1.843, 8.073, 8.37], [3.144, 2.26, 6.416], [1.1, 5.592, 11.504], [1.388, 6.0, 6.371], [5.967, 2.109, 10.605], [4.971, 0.527, 5.664], [3.585, 8.883, 11.998], [1.742, 9.541, 5.472], [8.414, 7.246, 10.523], [8.966, 5.626, 8.365], [0.279, 0.359, 11.276], [9.908, 5.342, 13.856], [0.643, 9.047, 7.829], [0.4, 2.81, 6.592], [10.127, 1.503, 10.279], [2.182, 4.626, 6.133], [4.008, 6.431, 10.764], [8.582, 4.642, 10.738], [7.006, 9.18, 5.419], [5.868, 2.868, 6.108], [1.496, 6.551, 7.902], [10.315, 5.756, 6.073], [3.018, 7.648, 11.174], [6.184, 7.994, 9.624], [8.16, 8.385, 6.252], [7.175, 1.02, 10.869], [7.498, 3.543, 12.837], [10.125, 0.452, 6.201], [8.85, 5.644, 6.742], [0.417, 2.899, 10.538], [0.329, 9.528, 6.291], [2.245, 8.28, 9.89], [4.987, 1.571, 8.167], [8.593, 1.727, 10.636], [4.448, 4.008, 9.689], [9.874, 1.693, 7.173], [9.641, 9.199, 13.264], [6.422, 8.37, 12.192], [2.157, 7.042, 5.394], [6.477, 5.855, 11.507], [6.833, 7.395, 10.993], [2.295, 4.556, 10.88], [6.924, 0.536, 12.356], [5.635, 9.435, 7.584], [4.702, 1.822, 6.575], [6.578, 3.609, 8.47], [3.113, 8.473, 7.446], [4.044, 4.826, 11.036], [8.56, 5.88, 13.12], [1.97, 3.516, 8.481], [1.932, 3.092, 10.024], [10.328, 1.296, 8.658], [8.047, 4.34, 6.278], [5.423, 2.782, 9.235], [7.188, 3.207, 7.0], [5.518, 9.542, 5.97], [3.825, 2.205, 21.658], [10.824, 0.735, 23.051], [6.926, 7.125, 19.472], [7.321, 2.204, 21.662], [5.57, 4.692, 23.428], [5.576, 7.133, 23.478], [9.281, 3.541, 19.829], [5.577, 9.942, 23.424], [0.35, 3.529, 17.716], [6.338, -0.146, 16.937], [8.771, 8.134, 19.797], [3.473, 10.165, 19.115], [7.04, 8.26, 17.91], [0.555, 4.629, 19.349], [10.822, 4.733, 21.471], [10.819, 7.456, 21.665], [10.83, 9.984, 21.466], [5.678, 8.725, 19.915], [2.077, 9.939, 23.422], [8.816, 2.321, 14.924], [3.822, 4.733, 21.472], [4.002, 4.402, 19.223], [10.823, 2.207, 21.664], [7.488, 3.545, 19.025], [2.087, 8.444, 19.283], [3.823, 7.454, 21.668], [9.071, 4.692, 23.426], [10.523, 6.329, 18.44], [7.327, 7.452, 21.659], [6.463, 5.2, 16.465], [3.284, 7.209, 17.949], [2.382, 5.405, 18.277], [2.077, 1.88, 23.474], [3.826, 0.734, 23.049], [5.862, 8.53, 16.18], [9.069, 7.137, 23.486], [5.093, 0.732, 18.993], [9.701, 4.182, 14.949], [10.512, 6.587, 14.676], [3.829, 9.979, 21.467], [7.323, 5.986, 23.055], [9.071, 3.322, 21.953], [7.28, 5.49, 18.389], [4.778, 6.285, 19.147], [7.601, 3.512, 16.825], [7.47, 1.618, 18.537], [7.322, 0.737, 23.053], [9.072, 8.572, 21.95], [9.878, 10.452, 18.791], [2.07, 4.689, 23.426], [9.077, 9.945, 23.418], [2.189, 3.488, 19.869], [6.836, 10.213, 18.895], [2.072, 8.57, 21.95], [4.972, 3.844, 17.516], [9.849, 1.328, 16.229], [7.03, 9.332, 14.648], [5.571, 1.885, 23.481], [5.572, 3.324, 21.953], [5.576, 8.57, 21.952], [2.067, 7.131, 23.48], [7.324, 9.982, 21.47], [10.818, 5.985, 23.056], [10.374, 8.459, 18.585], [2.126, 0.752, 18.185], [2.074, 3.322, 21.951], [3.82, 5.984, 23.058], [4.156, 9.007, 17.599], [9.071, 1.885, 23.48], [7.324, 4.73, 21.471], [10.772, 1.45, 17.923], [4.746, 6.506, 16.434], [2.548, 8.263, 14.342], [3.594, 6.561, 13.771], [5.671, 2.62, 13.313], [4.53, 9.018, 14.666], [5.46, 4.292, 14.903], [2.413, 4.491, 15.386], [1.512, 10.234, 13.468], [7.228, 6.875, 15.671], [5.839, 9.699, 13.344], [2.189, 7.286, 16.249], [9.783, 1.382, 13.478], [5.68, 3.463, 19.915], [6.884, 1.806, 14.927], [8.923, 8.146, 14.948], [3.882, 5.365, 14.999], [0.871, 5.442, 16.436], [2.891, 0.4, 11.998], [0.418, 4.81, 12.7], [5.999, 1.95, 16.864], [4.402, 4.106, 12.375], [9.924, 8.53, 16.735]]}, "run_times": ["melt and quench of 2 cells with the learned potential PET-MAD, 64 runs (165 atoms): 2,186 to 5,502 s each on 4 vCPUs (AMD EPYC, Intel Xeon).", "r²SCAN relaxation, 128 runs (165 atoms): 105 to 862 s each on 16 vCPUs (AMD EPYC, Intel Xeon).", "HSE06 single point, 4 runs (165 atoms): 472 to 562 s each on 16 vCPUs (AMD EPYC)."]}